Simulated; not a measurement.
{"formula": "LiF", "space_group": "Fm-3m", "property": "relaxed structure and ground state", "method": {"name": "r²SCAN+D4", "program": "dft", "in_general": "The crystal is relaxed with density functional theory in a plane-wave PAW code, using r²SCAN+D4, with spin. That is r²SCAN, a meta-GGA functional, with the D4 correction for dispersion forces. DFT starts from a learned potential's guess (PET-MAD or PET-OMat) where that lies near the starting structure, and from the starting structure too where the guess goes far. A few collinear magnetic orders are tried wherever a moment survives, and the relaxation keeps the starting symmetry unless such an order lowers it. All this is at 0 K, for perfectly ordered crystals, without zero-point energy, spin–orbit coupling or a Hubbard U. D4 adds an attraction between pairs of atoms, whose strength goes by their elements, their numbers of neighbours and their estimated charges, and a term for triples. For many elements the pairs' strength can change abruptly with the number of neighbours, which put steps of up to 40 meV per atom in the energies of their measured crystals as we scaled the cells. Such steps turned up with Be, Na, Mg, K, Ca, Cr, Mn, Fe, Co, Ni, Rb, Sr, Tc, Ru, Pd, In, Sn, Cs, Ba, Eu, Re, Os, Tl and Pb, though seldom with some of them. Smaller ones, of up to about 7 meV per atom, also turned up with some of the other elements, most often Mo and W."}, "values": {"volume_Å3_per_atom": 7.88, "density_g_per_cm3": 2.73, "formation_energy_eV_per_atom": -3.194, "band_gap_eV": 10.4, "least_direct_gap_eV": 10.4, "magnetic_order": "none"}, "structure": {"cell": {"a": 3.981}, "sites": [["Li", "4a", 0, 0, 0], ["F", "4b", 0.5, 0.5, 0.5]], "relaxed_in": "r²SCAN+D4", "starting_structure": "a measured one from the Crystallography Open Database", "before_relaxation": {"space_group": "Fm-3m", "cell": {"a": 4.028}, "sites": [["Li", "4a", 0, 0, 0], ["F", "4b", 0.5, 0.5, 0.5]]}}, "measured": ["Measured at an unlisted temperature: a = 4.028 Å (Ott, Zeitschrift für Kristallographie, 1926; COD 1010990). Cells that old were often given in kX units, and so may be 0.2% too short. The relaxed volume is 3.5% smaller."], "notes_on_the_results": {"notes": ["Relaxed LiF: space group Fm-3m, 2 atoms in the primitive cell, 7.88 Å³ per atom, 2.73 g/cm³", "Neighbours: Li has 6 F at 1.99 Å [LiF₆ octahedron]. F has 6 Li at 1.99 Å. The shortest Li–Li distance is 2.81 Å.", "Formation energy: −3.194 eV per atom, from bcc Li (space group Im-3m) and F₂ molecules.", "Magnetism: no moments survive from a start with parallel spins.", "Band gap (r²SCAN+D4): 10.40 eV, direct, at Γ."]}, "run_times": {"this_calculation": ["r²SCAN+D4 single point, 2 runs (2 atoms): 1 s (13×13×13 k-mesh) and 3 s (8×8×8 k-mesh, spin-polarised) on 4 vCPUs (Intel Xeon).", "r²SCAN+D4 relaxation (2 atoms, 8×8×8 k-mesh, 5 steps): 5 s on 4 vCPUs (Intel Xeon).", "r²SCAN+D4 single point with band energies, 2 runs (2 atoms, 8×8×8 k-mesh): 1 s (bands at 132 k-points) and 1 s (bands at 9 k-points) on 4 vCPUs (Intel Xeon).", "Together these used 44 vCPU-seconds."]}}